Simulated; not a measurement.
{"formula": "Rb3Mg2HgCl9", "space_group": "P-3m1", "property": "relaxed structure and formation energy", "method": {"name": "r²SCAN+rVV10", "program": "dft"}, "notes": ["A learned potential took the relaxation's first steps, and DFT finished it. No distortion of lower symmetry was looked for, except any that an order of spins or orbitals brings, so the crystal may be unstable against one.", "The values with spin–orbit coupling rest on a further run, with no atom moved. All the others leave it out.", "The hull is built from a list of measured and predicted phases of these elements, in the same method. Most of those were relaxed by a learned potential and then loosely by DFT, which in a few left the potential's cell as it was.", "A label such as Rb1 counts that element's sites, in the structure's order.", "The formation energy is relative to bcc Rb, hcp Mg, solid Hg and Cl₂ molecules.", "Our list of phases has no other structure of this formula, so none was compared.", "The gap of a halide in r²SCAN+rVV10 is typically 25 to 35% too narrow, by our tests."], "values": {"formation_energy_eV_per_atom": -2.006, "energy_above_hull_meV_per_atom": 24, "cohesive_energy_eV_per_atom": 3.25, "band_gap_eV": 2.77, "gap_is_direct": false, "least_direct_gap_eV": 2.8, "density_g_per_cm3": 3.51, "volume_Å3_per_atom": 25.98, "magnetic_order": "none", "formation_energy_with_spin_orbit_eV_per_atom": -2.003, "band_gap_with_spin_orbit_eV": 2.73, "least_direct_gap_with_spin_orbit_eV": 2.76, "dimensions_of_bonding": 3, "is_polar": false, "nearest_neighbours_Å": {"Mg–Cl": 2.48, "Hg–Cl": 2.63, "Rb–Cl": 3.56}, "neighbours": {"Rb1": "12 Cl (6 at 3.56 and 6 at 3.58 Å) [RbCl₁₂ cuboctahedron]", "Rb2": "12 Cl (6 at 3.58, 3 at 3.59 and 3 at 3.61 Å) [RbCl₁₂ cuboctahedron]", "Mg": "6 Cl (3 at 2.48 and 3 at 2.49 Å) [MgCl₆ octahedron]", "Hg": "6 Cl at 2.63 Å [HgCl₆ octahedron]", "Cl1": "2 Mg at 2.48 Å (180° apart) and 4 Rb (2 at 3.58 and 2 at 3.61 Å)", "Cl2": "1 Mg at 2.49 Å, 1 Hg at 2.63 Å and 4 Rb (1 at 3.56, 2 at 3.58 and 1 at 3.59 Å)"}, "lowest_mixture_of_other_formulas": [{"formula": "RbMgCl3", "space_group": "P6_3/mmc", "share_of_atoms": 0.667, "formation_energy_eV_per_atom": -2.307, "structure_is_from": "the Materials Project"}, {"formula": "RbHgCl3", "space_group": "Pnma", "share_of_atoms": 0.333, "formation_energy_eV_per_atom": -1.474, "structure_is_by_analogy": true}], "energy_above_that_mixture_meV_per_atom": 24}, "structure": {"cell": {"a": 7.156, "c": 8.788}, "sites": [["Rb", "1a", 0, 0, 0], ["Rb", "2d", "1/3", "2/3", 0.3366], ["Mg", "2d", "1/3", "2/3", 0.8429], ["Hg", "1b", 0, 0, 0.5], ["Cl", "3e", 0.5, 0, 0], ["Cl", "6i", 0.1719, 0.8281, 0.6752]], "relaxed_in": "r²SCAN+rVV10", "before_relaxation": {"source": "a calculated one from the Alexandria database", "space_group": "P-3m1", "cell": {"a": 7.288, "c": 8.975}, "sites": [["Rb", "1a", 0, 0, 0], ["Rb", "2d", "1/3", "2/3", 0.3355], ["Mg", "2d", "1/3", "2/3", 0.8435], ["Hg", "1b", 0, 0, 0.5], ["Cl", "3e", 0.5, 0, 0], ["Cl", "6i", 0.1723, 0.8277, 0.6755]]}}, "notes_on_the_results": {"notes": ["Through its 6 Cl, Mg shares corners with 3 Mg (Mg–Cl–Mg 180°) and 3 Hg. Through its 6 Cl, Hg shares corners with 6 Mg. That count leaves out Rb.", "No moments survive from a start with parallel spins.", "The band gap is indirect, from A to Γ. The least direct gap lies at Γ."], "on_the_method": {"known_error": "On compounds with a large volume per atom in our tests, it missed measured formation enthalpies by 0.06 eV per atom and volumes by 1.7% on average. Its competing phases and elements may have used any of our builds. Put on one zero, their energies agreed within 0.13 meV per atom in nine of ten, but about one magnetic run in fifty ended in another state."}}, "run_times": {"relaxation_and_ground_state": ["The learned potential PET-MAD, first guess at the structure, which DFT may not use (15 atoms): 8 s on 4 vCPUs (AMD EPYC).", "r²SCAN+rVV10 single point, 3 runs (15 atoms): from 8 s (18 k-points) to 21 s (36 k-points, spin-polarised) on 4 vCPUs (Intel Xeon), summing to 45 s.", "r²SCAN+rVV10 relaxation (15 atoms, 36 k-points, 5 steps): 9 s on 16 vCPUs (Intel Xeon).", "r²SCAN+rVV10 single point with band energies (15 atoms, 36 k-points, bands at 25 k-points): 13 s on 16 vCPUs (Intel Xeon).", "r²SCAN+rVV10 single point with band energies (15 atoms, 36 k-points, bands at 12 k-points): 12 s on 4 vCPUs (Intel Xeon).", "r²SCAN+rVV10+SOC single point with band energies (15 atoms, 18 k-points, bands at 9 k-points): 23 s on 16 vCPUs (Intel Xeon).", "Together these used 16 vCPU-minutes."]}}